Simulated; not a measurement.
{"formula": "CdZnTe2", "space_group": "P-4m2", "property": "electronic permittivity and Born charges", "method": {"name": "HSE06 perturbation theory, with the ions held, on the structure from r²SCAN+rVV10", "program": "dft", "known_error": "In our tests of HSE06 on 19 crystals without moments, the electronic permittivity was typically 2% from the measured one, and at worst 35% too low."}, "notes": ["Those differ slightly, which adds to the error of any difference between the runs, and can by itself fail a check.", "The indices and the reflectance, at normal incidence, hold well below the gap and above the vibrations, and the polarisability is by Clausius and Mossotti's relation. A single permittivity is a mean over directions, and the single index and the reflectance follow from the mean electronic permittivity. The principal indices are listed lowest first, and the birefringence is their spread.", "Tensors have x along a and y in the plane of a and b, and a Born tensor is that of the atom at its site's listed position, with a row for each direction of the field.", "The structure's stability wasn't tested in HSE06.", "The values leave out spin–orbit coupling.", "The remaining notes are on the crystal's structure and ground state.", "The gap in r²SCAN+rVV10 is typically 20 to 30% too narrow, by our tests.", "With spin–orbit coupling a gap in r²SCAN+rVV10 is usually too narrow, so it needn't be nearer the real one than the gap without."], "caution": "Some of these results are doubtful; see the notes after them.", "structure": {"cell": {"a": 4.436, "c": 6.346}, "sites": [["Cd", "1a", 0, 0, 0], ["Zn", "1c", 0.5, 0.5, 0.5], ["Te", "2g", 0, 0.5, 0.2705]], "relaxed_in": "r²SCAN+rVV10", "starting_structure": "an ordered model of a disordered alloy, made by putting other elements into a structure from the Materials Project or the Crystallography Open Database and relaxing it with the learned potential PET-OMat"}, "values": {"electronic_permittivity": 7.22, "refractive_index": 2.69, "principal_refractive_indices": [2.684, 2.684, 2.695], "birefringence": 0.011, "reflectance_below_the_gap": 0.209, "electronic_polarisability_Å3_per_formula_unit": 20.1, "electronic_permittivity_tensor": [[7.2, 0, 0], [0, 7.2, 0], [0, 0, 7.26]], "born_charges_e": [{"site": "Cd", "mean": 2.15, "tensor": [[2.05, 0, 0], [0, 2.05, 0], [0, 0, 2.35]]}, {"site": "Zn", "mean": 2.07, "tensor": [[2.18, 0, 0], [0, 2.18, 0], [0, 0, 1.87]]}, {"site": "Te", "mean": -2.11, "tensor": [[-2.23, 0, 0], [0, -2.0, 0], [0, 0, -2.11]]}]}, "ground_state": {"method": "r²SCAN+rVV10", "program": "dft", "energy_above_hull_meV_per_atom": 12, "magnetic_order": "none"}, "notes_on_the_results": {"notes": ["Where the gap without exact exchange is narrow or closed, as it is here, HSE06's electronic permittivity can be far off.", "The remaining notes are on the crystal's structure and ground state.", "Another structure of this formula, one from the Materials Project in space group I-42d, lies 8 meV per atom below the crystal."]}, "run_times": {"this_property": ["HSE06 single point (4 atoms, 64 k-points): 11 s on 16 vCPUs (AMD EPYC).", "HSE06 DFPT permittivity and Born charges with their ground state (4 atoms, 64 k-points): 2.4 min on 16 vCPUs (AMD EPYC).", "HSE06 DFPT permittivity and Born charges with their ground state (4 atoms, 256 k-points, 600-point k-mesh for the field's response in a reduced basis, 3×3×3 k-mesh for the exact exchange in that response): 7.8 min on 32 vCPUs (AMD EPYC).", "r²SCAN DFPT permittivity and Born charges with their ground state (4 atoms, 64 k-points): 28 s on 4 vCPUs (AMD EPYC).", "r²SCAN DFPT permittivity and Born charges with their ground state (4 atoms, 245 k-points, 700-point k-mesh for the density and further k-points of its own for the field's response): 1.7 min on 4 vCPUs (Intel Xeon Platinum 8375C).", "Together these used 5.0 vCPU-hours."]}}